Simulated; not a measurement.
{"formula": "SrIn2Se4", "space_group": "Fddd", "property": "point defect", "of": {"defect": "Mg on In's site", "site": ["In", "32h", 0.0883, 0.0001, 0.9458]}, "method": {"name": "r²SCAN+rVV10 supercell at one k-point, searched from several starting structures in PBEsol, corrected for its size, and set against HSE06's band edges", "program": "VASP 6.6.1, with our DFT code for the band edges and the permittivity, and pydefect 0.10.1 for the correction", "known_error": "Twenty-four acceptors' levels were 0.26 eV from measured ones on average, and mostly too deep, and localised holes were up to 0.8 eV too deep; formation energies were 0.5 eV off for Schottky and Frenkel pairs, nearly all in halides, and a like calculation of neutral oxygen vacancies was 0.8 eV off."}, "notes": ["The remaining notes are on the crystal's structure and ground state.", "The gap in r²SCAN+rVV10 is typically 20 to 30% too narrow, by our tests."], "caution": "Some of these results are doubtful; see the notes after them.", "values": {"host_band_gap_eV": 2.55, "stable_charges": [0, -1], "further_charges_may_be_stable": true, "transition_levels": [{"charges": "0/-1", "above_valence_band_eV": 0.51, "below_conduction_band_eV": 2.04, "kind": "hole localised at the defect"}], "formation_energy_with_fermi_level_at_valence_band_top_eV": {"0": 1.14, "-1": 1.65}, "formation_energy_with_fermi_level_in_mid_gap_eV": 0.37, "growth_for_these_energies": {"favours_the_defect": "most", "chemical_potentials_from_elements_at_0_K_eV": {"Mg": -2.88, "In": -1.73}, "in_equilibrium_with": ["solid SrSe from the Materials Project", "solid MgSe from the Materials Project", "solid MgSe₂ from the Materials Project"]}, "unpaired_electrons": {"0": 1, "-1": 0}, "capture_of_a_carrier": {"charge_before": 0, "captures": "electron", "zero_phonon_line_eV": 2.04, "relaxation_energy_eV": 0.41, "mean_phonon_energy_meV": 21, "huang_rhys_factor": 19.9, "classical_barrier_to_nonradiative_capture_eV": 1.64, "emission_peak_if_radiative_eV": 1.63, "emission_width_at_300_K_eV": 0.35}}, "structure": {"origin_choice": 2, "cell": {"a": 13.551, "b": 21.907, "c": 21.977}, "sites": [["Sr", "8a", 0.125, 0.125, 0.125], ["Sr", "8b", 0.125, 0.125, 0.625], ["Sr", "16f", 0.125, 0.3722, 0.125], ["In", "32h", 0.0883, 0.0001, 0.9458], ["In", "32h", 0.1248, 0.2506, 0.4888], ["Se", "32h", 0.0014, 0.0901, 0.4999], ["Se", "32h", 0.0012, 0.3409, 0.2498], ["Se", "32h", 0.0094, 0.0014, 0.1577], ["Se", "32h", 0.0178, 0.2514, 0.5889]], "relaxed_in": "r²SCAN+rVV10", "starting_structure": "a calculated one from the Materials Project"}, "ground_state": {"method": "r²SCAN+rVV10", "program": "our DFT code", "energy_above_hull_meV_per_atom": 0, "magnetic_order": "none"}, "notes_on_the_results": {"notes": ["Charges from +1 to −1 were calculated, in a supercell of 56 atoms whose images lie 12.9 Å apart. There, at one mean-value k-point, away from Γ, VASP relaxed nine defect structures with PBEsol, and then, with r²SCAN+rVV10, the best at each charge that the defect held. A relaxation stops, often at its first step in the second functional, once it is predicted to gain under 4 meV more in the first or 8 meV in the second, and that gain is counted. One that runs out of steps may have up to 50 meV left. The size correction (after Kumagai and Oba) uses a static permittivity of 8.7 to 11.7 by axis. Of two sites it is on the one that is lowest at a charge of −1, by 0.06 eV in PBEsol. Its other charges were started only there, and on another site its levels may differ.", "Aligned by the mean electrostatic potential, HSE06's valence-band top lies 0.26 eV below r²SCAN+rVV10's, and its conduction-band bottom 0.16 eV above r²SCAN+rVV10's, whose gap is 2.13 eV with the supercell's settings. Unless it is said below, a deep level stays put while those edges move, so its depth changes by that edge's shift.", "At the level (0/−1) the hole is localised on a single Se (one with 1 In, 1 Mg and 2 Sr neighbours). Its energy is taken from the orbital that it empties, in the distorted cell with that orbital filled, since r²SCAN would spread it out, and moves with the valence-band top from r²SCAN to HSE06. It isn't known whether the defect can turn positive, since no starting structure put a second hole into the first one's distortion.", "At a charge of −1, it has 4 Se at 2.53 to 2.60 Å, where In had 4 Se at 2.55 to 2.63 Å. At a charge of 0 the defect has the localised hole. 47% of its orbital is on one Se, with 18% on another Se nearby. The first Se's bond to Mg, of 2.57 Å, lengthens by 0.17 Å, its bond to In, of 2.59 Å, lengthens by 0.04 Å, and its 2 bonds to Sr, of 3.22 to 3.26 Å, lengthen by 0.14 Å. The Se moves 0.19 Å relative to those neighbours.", "At a charge of 0 the defect can capture an electron from the conduction-band bottom, which frees 2.04 eV. The atoms then move, by 4.2 amu^½ Å in mass-weighted distance, and give 0.41 eV to phonons, so the emission peaks at 1.63 eV. Of that relaxation, 0.11 eV is the correction for the cell's size, mostly for the ions' polarisation beyond it. The motion and its forces are only those within the cell. By the forces that set off that motion, the phonons' mean energy is 21 meV, and so the Huang–Rhys factor is 20. That makes the band 0.22 eV wide at half its height in the cold, and 0.35 eV at 300 K. The two states' parabolas cross 1.6 eV up, which is the classical barrier to capture without light. Any error in HSE06's gap passes into these energies. Stiff modes rule the phonons' mean energy, so the Huang–Rhys factor is a lower bound. In our tests in GaN, this method's emission peaks were 0.15 to 0.9 eV too low.", "With the Fermi level less than 0.90 eV below the conduction-band bottom its energy is below zero, so it would form until it had pushed the Fermi level back.", "Only the nearest neighbours are listed, so longer bonds may be left out. HSE06 often makes so wide a gap too narrow, by a few tenths of an eV or, in the widest, by over 2 eV, so levels may lie further from one edge or both than is given, and one just inside the true gap may be missed. The edges' error also passes into the formation energies of charged states, and of those with a shallow or localised carrier."]}, "run_times": {"this_property": ["Our DFT code, r²SCAN single point, 2 runs (56 atoms): 53 s (2×2×2 k-mesh) and 74 s (3×3×3 k-mesh) on 4 vCPUs (Intel Xeon 6975P-C).", "Our DFT code, r²SCAN single point with band energies, 3 runs (56 atoms): from 82 s (3×3×3 k-mesh, bands at 4 k-points) to 6.0 min (2×2×2 k-mesh, bands at 12 k-points) on 4 vCPUs, summing to 11 min.", "Our DFT code, HSE06 single point with band energies (56 atoms, 4 k-points, bands at 2 k-points): 10 min on 32 vCPUs (AMD EPYC).", "Our DFT code, r²SCAN DFPT Γ-point phonons, permittivity and Born charges with their ground state (56 atoms, 16 k-points, further k-points of its own for the field's response): 14 min on 16 vCPUs (AMD EPYC).", "pydefect, finite-size charge corrections, 14 runs: 2 s each on 4 vCPUs (Intel Xeon), summing to 28 s.", "Its runs, timed or not, include those on the perfect crystal, and any on an element, but not those behind its hull of competing phases."]}}